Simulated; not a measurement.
{"property": "adsorption energy", "adsorbate": "NH2", "adsorbate_name": "amino radical", "adsorbate_formula": "H2N", "surface": "bare Ni(111)", "series": ["Adsorption of NHx on bare Ni(111), changing the number of H", "Adsorption of the radicals CH3, NH2, OH and F on bare Ni(111), changing the element", "Adsorption of NH2 on the close-packed faces of bare metals, changing the metal"], "definition": "The energy of the slab with one adsorbate, less those of the relaxed clean slab and the free adsorbate, so that a negative one means binding. It has no zero-point, thermal or spin–orbit term.", "method": "Plane-wave PAW DFT, with a dipole correction and Gaussian smearing of 0.2 eV, extrapolated to none. r²SCAN+rVV10 relaxed the slabs at a cutoff of 570 eV with a shifted 2×2 mesh, and their energies are single points with a shifted 3×3 mesh. rev-vdW-DF2, vdW-DF2 and RPBE each relaxed the lowest structure and its references again, with no search of its own (so a looser form may be lower in it) and with the slab scaled to its own lattice, at 510 eV (570 for vdW-DF2). The free adsorbate is in a box, at Γ with 0.01 eV of smearing. The DFT code's cutoffs are the middle of a smooth edge, and its single points have its search for lower electronic states. Its runs with the adsorbate are spin-polarised, with a free moment.", "slab": "The slab was cut from the bulk crystal, with 4 atomic layers. The lowest 2 are held at the bulk's places. Its cell has 64 Ni, and one adsorbate on one side, which is 1.20 per nm².", "search": "The learned potential PET-MAD with D3 and another learned potential proposed poses from 208 starts and 24 further moves. DFT took a few steps in 10 trials, and went on to relax 2. The search was for the whole molecule, and didn't look for its reactions, whose products may lie much lower. Starts were put in contact, so a barrier may lie between the gas and a structure here.", "known_errors": "Against 21 measured energies of atoms, CH₃, CO and NO on late transition metals, most at a higher coverage than ours, r²SCAN+rVV10 failed our check. It missed them by 0.55 eV on average (23% of their mean), always binding too strongly, and changes between like cases by 0.14 eV (38%). The other methods' errors in the energies were 20% in rev-vdW-DF2, 8% in vdW-DF2 and 8% in RPBE. For CO and NO alone r²SCAN+rVV10's error was 51%, and it put CO on another site on 4 of 5 metals where it is measured on top. Against the RPA on its own structures, on Cu, Ru, Mo and TiN, r²SCAN+rVV10 bound molecules more strongly by 0.42 eV on average (44%, in 38 cases), and atoms and radicals by 0.45 eV (12%, in 17). rev-vdW-DF2 did so by 21% and 13%. In 70 random cases, two searches that were at least as thorough as this one differed by over 0.05 eV in five (by up to 1.2 eV, or about 50%), and in a sixth only one of them found a minimum with the molecule whole. So a lower structure is missed in a few per cent or more. In 25 cases, 1.3 to 2 times the area moved the energy by 0.02 eV on average (1%), and 0.19 at most. On ten metallic faces two more held layers moved CO's and O's energies by 0.06 eV on average (2%), and by 0.13 at most.", "adsorption_energy_eV": {"r²SCAN+rVV10": -2.97, "rev-vdW-DF2": -3.01, "vdW-DF2": -2.46, "RPBE": -2.39}, "agreement": "The 4 functionals agree on the sign. They span 0.62 eV, or 21% of r²SCAN+rVV10's value.", "in_r²SCAN+rVV10": {"geometry": {"about": "A bond here is a distance within 0.4 Å of the sum of two covalent radii, or 0.3 Å with H.", "binding": "Its N is bonded to 2 Ni of the surface.", "bonds_to_the_surface": {"adsorbate N (which had bonds to 2 H) to surface Ni": {"ang": [1.92, 1.92], "bond_index_ICOBI": [0.4, 0.4]}}, "height_of_its_lowest_N_over_the_outermost_Ni_ang": 1.58, "its_most_changed_bonds_free_and_adsorbed_ang": {"N–H": [[1.026, 1.017], [1.026, 1.017]]}, "angles_free_and_adsorbed_deg": {"at its bonded N": [[102.8], [106.7]]}, "largest_move_in_the_slab_but_for_H_ang": {"Ni": 0.11}, "shortest_distance_to_its_periodic_images_ang": 8.42}, "parts_of_the_energy_eV": {"straining_the_slab": 0.13, "straining_the_adsorbate": 0.02, "joining_the_two_in_those_shapes": -3.12}, "rVV10's_term_within_the_whole_eV": -0.16, "bader_charges_e": {"net_on_the_adsorbate's_atoms": -0.4, "at_its_closest_bonds_before_and_after": {"adsorbate N (which had bonds to 2 H)": [-0.67, -1.15], "surface Ni": [-0.03, 0.18]}}, "dipole_of_the_free_adsorbate_debye": 1.77, "work_function_clean_and_covered_eV": [4.99, 4.51], "d_band_centre_of_the_clean_site_from_the_fermi_level_eV": {"Ni": -1.88}, "moments_muB": {"free_adsorbate": 1.0, "clean_slab": 50.65, "slab_with_the_adsorbate": 50.26, "of_which_on_the_adsorbate_by_hirshfeld": 0.06, "sum_of_the_slab's_atoms'_sizes_clean_and_covered": [50.6, 50.2]}, "vibrations": {"about": "Harmonic and unscaled. The slab is fixed but for atoms bonded to the adsorbate (unless 6.5 or more times as heavy as their partner), so some modes are partly the slab's. The zero-point change is with all of it fixed. The adsorbed list has only modes with over 12% of their kinetic energy on the adsorbate. Modes against the surface are rough, and those under 100 cm⁻¹ aren't listed.", "free_per_cm": [3455, 3361, 1531], "adsorbed_per_cm": [3500, 3420, 1556, 671, 624, 552, 521, 389, 151, 146, 118], "change_of_zero_point_energy_on_adsorption_eV": 0.18}, "structure": {"about": "In Å, from the slab's nearest atom, with z along the outward normal.", "cell_ang": [[9.801, 0.0, 0.0], [-4.901, 8.488, 0.0], [0.0, 0.0, 23.0]], "adsorbate": ["N 0.70 -1.01 1.47", "H 0.01 -1.42 2.10", "H 1.42 -0.59 2.06"], "nearest_atoms_of_the_slab": ["Ni 0.00 0.00 0.00", "Ni 1.24 -2.13 0.00", "Ni 2.52 0.03 -0.16", "Ni -1.27 -2.15 -0.15", "Ni 1.24 2.14 -0.12", "Ni 3.71 -2.13 -0.12", "Ni -2.45 0.00 -0.12", "Ni 0.01 -4.26 -0.12", "Ni 0.02 -1.40 -2.08", "Ni 1.22 0.71 -2.09"]}}, "as_the_other_functionals_relaxed_it": {"rev-vdW-DF2": {"lattice_longer_by_percent": 0.9, "bond_from_its_N_to_Ni_ang": 1.92}, "vdW-DF2": {"lattice_longer_by_percent": 4.4, "bond_from_its_N_to_Ni_ang": 1.97}, "RPBE": {"lattice_longer_by_percent": 2.5, "bond_from_its_N_to_Ni_ang": 1.95}}, "orbital_levels_from_the_vacuum_eV": {"about": "An empty level within 1.2 eV of the vacuum is left out.", "r²SCAN+rVV10": {"free_adsorbate": {"highest_filled": -7.51, "lowest_empty": -3.56}}}, "runs_below": "They are those on the slab with its adsorbate, and any that ran out of memory. The references' had like inputs, and are left out with their warnings. The first steps were stopped after six on purpose, which the DFT code can call a failure.", "run_times": ["relaxations with a learned potential, and not DFT (67 atoms): 9 s on one shared H100.", "search for poses with the learned potential PET-MAD-S 1.6.0 and D3 (67 atoms): 411 s on 16 vCPUs (AMD EPYC).", "r²SCAN+rVV10 first steps from several poses in the DFT code, 3 runs (67 atoms): 514 to 1,416 s each on 8 vCPUs (AMD EPYC).", "r²SCAN+rVV10 relaxation (67 atoms): 360 s on 8 vCPUs (AMD EPYC).", "r²SCAN+rVV10 forces at displaced structures, for vibrations, in the DFT code (67 atoms): 4,634 s on 8 vCPUs (AMD EPYC).", "r²SCAN+rVV10 single point (67 atoms): 802 s on 16 vCPUs (AMD EPYC).", "rev-vdW-DF2 relaxation (67 atoms): 174 s on 8 vCPUs (AMD EPYC).", "rev-vdW-DF2 single point (67 atoms): 215 s on 16 vCPUs (AMD EPYC).", "vdW-DF2 relaxation (67 atoms): 256 s on 8 vCPUs (AMD EPYC).", "vdW-DF2 single point (67 atoms): 262 s on 16 vCPUs (AMD EPYC).", "RPBE relaxation (67 atoms): 267 s on 8 vCPUs (Intel Xeon).", "RPBE single point (67 atoms): 211 s on 16 vCPUs (AMD EPYC)."]}